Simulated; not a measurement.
{"formula": "BiCrTaO6", "space_group": "Cmm2", "property": "Bader charges", "method": {"name": "r²SCAN+U (U = 1 eV on Cr), with Bader's analysis of the density", "program": "our DFT code", "known_error": "In our tests on over 100 crystals, our DFT code's and VASP's mean charges of an element differed by 0.01 e in the median, and by about 0.3 e at most, in perchlorates, where our DFT code's match a calculation with all the electrons."}, "notes": ["Sites are numbered by element in the order of the structure's list, and are given only where an element's atoms differ by 0.05 e or more.", "A Bader charge is not an oxidation state: in a salt it's usually smaller, and in an alloy it also counts how the atoms share the space.", "Our own script averages the atoms' charges, and gives any maximum of the density on a bond between two like atoms of a non-metal or metalloid to those atoms.", "The values leave out spin–orbit coupling.", "The remaining notes are on the crystal's structure and ground state.", "In our tests on oxides, the gap in r²SCAN with a U missed measured ones by 0.5 eV on average, and was about as often too wide as too narrow.", "r²SCAN+U can choose the wrong magnetic order, or give one to a crystal that really has none."], "caution": "The crystal's structure or ground state is in some doubt; see the notes after the results.", "structure": {"cell": {"a": 6.702, "b": 6.844, "c": 9.562}, "sites": [["Bi", "2a", 0, 0, 0], ["Bi", "2b", 0, 0.5, 0.4881], ["Cr", "2a", 0, 0, 0.3296], ["Cr", "2b", 0, 0.5, 0.8193], ["Ta", "2a", 0, 0, 0.662], ["Ta", "2b", 0, 0.5, 0.1543], ["O", "4d", 0.1842, 0, 0.4915], ["O", "4d", 0.2078, 0, 0.7959], ["O", "4d", 0.2097, 0, 0.1836], ["O", "4e", 0, 0.2967, 0.3193], ["O", "4e", 0, 0.3011, 0.661], ["O", "4e", 0, 0.3279, 0.9924]], "relaxed_in": "r²SCAN+U (U = 1 eV on Cr)", "starting_structure": "a calculated one from the Alexandria database"}, "values": {"mean_charges_e": {"Bi": 2.33, "Cr": 1.94, "Ta": 3.01, "O": -1.21}, "charges_of_unlike_sites_e": {"Bi1": 2.07, "Bi2": 2.59, "O1": -1.21, "O2": -1.2, "O3": -1.24, "O4": -1.19, "O5": -1.19, "O6": -1.24}, "mean_basin_volumes_Å3": {"Bi": 14.6, "Cr": 8.0, "Ta": 9.3, "O": 13.0}}, "ground_state": {"method": "r²SCAN+U", "program": "our DFT code", "energy_above_hull_meV_per_atom": 124, "magnetic_order": "ferrimagnetic"}, "notes_on_the_results": {"notes": ["The remaining notes are on the crystal's structure and ground state.", "The crystal's relaxation began in space group P4_2nm with 18 atoms in the primitive cell, and didn't keep that symmetry.", "Its opposed Cr moments are equal, as in an antiferromagnet, and it counts as ferrimagnetic only because no symmetry relates their sites.", "Against the structure on which the magnetic orders were first compared, the lowest one's relaxation strains the crystal by up to 1.1% and shifts atoms by up to 0.15 Å."]}, "run_times": {"this_property": ["Our DFT code, r²SCAN+U single point with Bader charges (36 atoms, 96 k-points, spin-polarised): 90 s on 16 vCPUs (AMD EPYC)."]}}